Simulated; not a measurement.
{"formula": "K2Au2P2Se6", "space_group": "C2/m", "property": "band gap under pressure", "method": {"name": "r²SCAN+rVV10, from cells of slightly less and more volume with the shape and atoms relaxed, at 0 K", "program": "dft", "known_error": "In our tests of r²SCAN on nine mostly stiff crystals without moments, the gap's dE/d ln V was on average 1.0 eV from the measured one and its dE/dP 7 meV per GPa, though a soft crystal's error per GPa can be many times that."}, "notes": ["The slopes leave out spin–orbit coupling, which can change them.", "The remaining notes are on the crystal's structure and ground state.", "The gap in r²SCAN+rVV10 is typically 20 to 30% too narrow, by our tests."], "caution": "Some of these results are doubtful; see the notes after them.", "values": {"gap_slope_with_pressure_meV_per_GPa": -58.2, "gap_slope_with_log_volume_eV": 1.42, "least_direct_gap_slope_with_log_volume_eV": 0.16, "hydrostatic_bulk_modulus_GPa": 24.4}, "structure": {"cell": {"a": 12.111, "b": 7.197, "c": 8.119, "beta": 115.47}, "sites": [["K", "4i", 0.2, 0, 0.7439], ["Au", "4g", 0, 0.2392, 0], ["P", "4i", 0.4767, 0, 0.3498], ["Se", "4i", 0.2822, 0, 0.1941], ["Se", "8j", 0.0759, 0.2463, 0.3283]], "relaxed_in": "r²SCAN+rVV10", "starting_structure": "a calculated one from the Materials Project"}, "ground_state": {"method": "r²SCAN+rVV10", "program": "dft", "energy_above_hull_meV_per_atom": 0, "band_gap_eV": 1.24, "band_gap_with_spin_orbit_eV": 1.22, "magnetic_order": "none"}, "notes_on_the_results": {"notes": ["With 2% less and more volume (steps of 0.02 in ln V), and the shape and atoms relaxed, the pressure changes by +0.52 and −0.45 GPa, which is a bulk modulus of 24.4 GPa. Each 1% of volume changes a by 0.44%, b by 0.33% and c by 0.20%, and the angles too.", "The r²SCAN+rVV10 gap changes by −27 meV when squeezed and by +29 meV when stretched, so dE/d ln V is 1.42 eV and dE/dP is −58.2 meV per GPa.", "The least direct gap changes by −2 meV when squeezed and by +4 meV when stretched, so its dE/d ln V is 0.16 eV and its dE/dP is −6.6 meV per GPa.", "Its elastic constants didn't settle whether the structure is mechanically stable, and these results are for it with its symmetry kept.", "A slope of under 1 eV in the volume is within the method's error, so even its sign is unsure."]}, "run_times": {"this_property": ["r²SCAN+rVV10 relaxation in a fixed cell, 9 runs (12 atoms, 135 k-points): from 13 s (1 step) to 37 s (5 steps) on 16 vCPUs (AMD EPYC), summing to 3.8 min.", "r²SCAN+rVV10 single point with band energies, 3 runs (12 atoms, 30 k-points, bands at 52 k-points): 9 to 11 s each on 16 vCPUs (AMD EPYC), summing to 29 s.", "Together these used 69 vCPU-minutes."]}}